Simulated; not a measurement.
{"material": "amorphous SiO₂/largely crystalline HfO₂ with an oxide layer of 75% Al and 25% Sc", "family": "dipole layers between amorphous silica and largely crystalline hafnia", "design": {"dopant": "Sc", "codopant": "Al", "share": 75}, "added_cations_1e14_per_cm2": {"Al": 5.44, "Sc": 1.81}, "method": "Learned potentials made this structure. NEP89 quenched the two films, and PET-MAD relaxed them, and then, with every mass set to 25 u, melted the middle of the stack at 5000 K, held it at 3200 K for 4.5 ps, cooled it to 1400 K in 9 ps and then to 100 K, and relaxed it. r²SCAN at 500 eV (PAW, Γ point, dipole correction) then relaxed it for up to 12 steps, towards 0.12 eV/Å. Atoms tagged 0 stayed where the potentials put them, and those tagged 2 moved as one body. The undoped stacks' and crystalline oxides' values were calculated beforehand in the DFT code, with the same PAW files. A threshold shift is the vacuum step of a blank, which is the same stack with a layer of HfO₂, less this stack's.", "check_against_measurements": "This method missed its check: for six elements, differences between mean shifts were 0.32 V off, where 0.25 was allowed and predicting no change gives 0.44. That supports a large change's direction, and not its size. The other quantities are unchecked. Measured with Al alone, in other stacks: +40 mV for each 10¹⁴/cm² (Suarez-Segovia et al., IEEE Electron Device Letters), and +0.12 V for 0.56 nm of its oxide (Zheng et al., IEEE Transactions on Electron Devices, 2022). Measured with Sc alone, in other stacks: −0.05 V for a whole film of its oxide, with fixed charge taken out (Adachi et al., ECS Transactions 11(4), 157, 2007).", "limits": "There is no silicon channel, gate metal or fixed charge, and the layer was put at the interface by hand. The potentials have no explicit long-range electrostatics. PET-MAD's energies favour large dipoles more than r²SCAN's do, so it probably exaggerates differences between layers. The slab's free faces can set its gap. The melt's height is fixed by an assumed volume for each oxide, which the added thickness mostly repeats.", "note": "This is one small glass. Its step scatters from glass to glass by 0.6 to 1.2 V, depending on the layer, so only the mean of many is a prediction. A state's shares are as the DFT code divides it among the atoms, and another division would give other shares.", "zero_of_the_shifts": "The blank only adds HfO₂ to HfO₂, which should shift nothing, yet its vacuum step lies 0.26 ± 0.05 V from that of the stack with no layer, for an unknown cause. So the zero of these shifts is unsure by about that much, and those from the blank were mostly more negative than the measured ones.", "threshold_shift_of_all_cells_V": {"mean": 0.098, "standard_error": 0.076, "cells": 128, "mean_from_the_stack_with_no_layer": 0.363}, "r2SCAN": {"vacuum_step_hafnia_less_silica_eV": -0.912, "slab_gap_eV": 3.787, "highest_filled_state_shares": {"O": 0.92, "Si": 0.0, "Hf": 0.0, "Al": 0.04, "Sc": 0.03}, "lowest_empty_state_shares": {"O": 0.4, "Si": 0.0, "Hf": 0.6, "Al": 0.0, "Sc": 0.0}, "threshold_shift_V": -0.502, "largest_force_left_eV_per_angstrom": 0.098, "dopants": {"Al": {"effective_coordination_number": 3.84, "oxygen_bond_angstrom": 1.755, "share_of_its_oxygens_on_Si": 0.11, "share_of_its_oxygens_on_Hf": 0.61}, "Sc": {"effective_coordination_number": 3.64, "oxygen_bond_angstrom": 1.992, "share_of_its_oxygens_on_Si": 0.12, "share_of_its_oxygens_on_Hf": 0.38}}, "Si_O_Si_bridges": 47, "oxygens_on_one_Si": 2, "O_O_bonds": 0}, "structure_from_the_learned_potentials": {"cell_angstrom": [10.5, 10.5, 29.0], "elements": "O O O O O Si Si O Si Si Si O Si Si O O O Si O Si Si O O Si Si Si O O O O O Si O O O O O O O O Si O O O Si O O O O O O O O Si O O O Si Si O Si Si Si O Si O Si O O O O O Hf O O O Hf O Hf O O O O O O O Hf O O O Hf Hf O O O O Hf O O O O O O Hf Hf O Hf O Hf O O Hf O O Hf Hf O O Hf O Hf O Hf O Hf O Hf O O Hf O Hf O O Hf O O O O O O O Hf Hf Al Al Al Al O O O O O O Sc Al O O O Sc O O O Al", "tags": "10101100000011110010110100110001001100111010000101011100101101001011011021122222121211221221222121211111111222211122211221121112221212122121121111111111111111111111", "positions_angstrom": [[10.052, 7.442, 10.847], [6.463, 9.793, 5.451], [8.472, 6.098, 12.383], [7.145, 3.904, 5.832], [5.868, 5.33, 12.666], [9.371, 0.773, 9.231], [5.062, 9.721, 6.289], [4.737, 3.018, 6.375], [2.286, 0.317, 6.368], [1.471, 7.931, 7.637], [6.609, 5.971, 8.724], [3.157, 4.156, 8.105], [2.215, 5.53, 12.014], [9.792, 5.959, 11.403], [1.343, 8.172, 9.216], [3.266, 4.479, 12.712], [5.326, 6.929, 8.35], [5.747, 4.28, 6.566], [2.739, 6.968, 12.368], [3.699, 2.698, 7.565], [0.469, 8.741, 10.435], [4.871, 3.693, 10.797], [3.79, 0.089, 5.732], [4.842, 4.105, 12.37], [8.681, 3.822, 6.4], [6.807, 9.943, 8.718], [10.023, 10.003, 10.024], [4.184, 8.954, 11.483], [4.597, 8.189, 6.179], [6.177, 4.528, 8.117], [0.676, 4.201, 8.744], [4.03, 2.374, 10.304], [8.748, 3.639, 8.019], [8.982, 10.395, 5.512], [0.555, 5.463, 12.389], [6.822, 6.028, 10.319], [1.889, 9.407, 7.08], [8.011, 6.479, 8.003], [9.762, 2.193, 9.941], [7.735, 0.701, 9.216], [2.14, 4.167, 9.362], [4.516, 2.015, 8.784], [5.45, 2.812, 13.196], [9.978, 0.842, 7.728], [9.97, 1.032, 6.112], [5.452, 10.163, 7.828], [8.366, 7.775, 5.689], [2.451, 2.795, 10.187], [2.732, 6.909, 7.385], [1.497, 9.155, 11.607], [0.962, 0.732, 5.504], [2.98, 9.004, 13.846], [4.14, 1.311, 11.507], [2.84, 8.578, 12.342], [9.45, 2.54, 5.753], [2.49, 1.681, 7.242], [6.473, 7.862, 12.263], [7.912, 9.303, 6.03], [5.788, 9.165, 11.548], [6.407, 9.15, 10.05], [9.066, 6.73, 6.744], [6.89, 6.345, 11.905], [4.341, 6.862, 7.04], [4.889, 5.607, 6.135], [5.069, 1.196, 12.876], [9.337, 5.275, 6.062], [9.746, 3.672, 9.276], [6.15, 0.053, 12.341], [0.046, 7.358, 7.074], [2.27, 5.39, 10.398], [9.375, 4.791, 10.385], [7.828, 9.237, 7.664], [9.546, 9.4, 22.009], [1.447, 9.432, 19.675], [5.568, 5.718, 15.987], [0.159, 0.651, 21.73], [6.878, 7.65, 23.1], [5.726, 2.4, 23.539], [4.287, 2.399, 22.02], [2.918, 9.392, 23.482], [9.231, 9.338, 19.823], [0.474, 5.901, 23.545], [2.075, 2.309, 15.468], [5.727, 5.904, 23.539], [6.556, 4.11, 17.778], [1.523, 5.756, 19.403], [6.879, 4.151, 23.105], [2.917, 5.895, 23.493], [1.465, 2.34, 19.77], [0.16, 4.149, 21.733], [9.544, 2.401, 22.012], [2.576, 7.594, 19.384], [2.881, 0.649, 21.534], [5.407, 4.149, 21.724], [2.918, 2.391, 23.498], [3.968, 9.481, 19.636], [9.545, 5.901, 22.008], [4.106, 2.406, 19.948], [0.475, 2.398, 23.549], [9.144, 7.839, 17.586], [6.751, 2.389, 19.648], [3.336, 9.963, 16.509], [9.311, 4.177, 18.058], [5.335, 2.434, 18.192], [0.149, 5.784, 17.897], [6.012, 0.516, 18.046], [0.015, 9.389, 18.239], [5.408, 7.647, 21.714], [4.29, 5.897, 22.019], [2.884, 7.637, 21.534], [8.166, 2.404, 23.477], [7.909, 7.584, 19.297], [1.291, 3.852, 17.753], [3.992, 5.834, 19.89], [1.627, 7.646, 23.119], [1.625, 4.146, 23.125], [8.134, 4.15, 21.52], [9.32, 6.04, 19.737], [5.237, 5.79, 18.118], [8.134, 0.655, 21.52], [6.875, 0.651, 23.103], [6.729, 5.904, 19.569], [2.619, 0.674, 19.457], [8.166, 9.401, 23.47], [2.687, 4.042, 19.393], [3.941, 7.456, 17.927], [7.576, 0.504, 19.503], [2.882, 4.138, 21.541], [0.476, 9.398, 23.546], [4.291, 9.397, 22.011], [9.222, 2.474, 19.979], [1.627, 0.647, 23.121], [1.139, 0.62, 17.759], [0.162, 7.651, 21.725], [7.883, 4.174, 19.428], [5.727, 9.4, 23.533], [8.166, 5.904, 23.472], [10.399, 7.618, 15.009], [8.136, 7.648, 21.518], [3.518, 1.538, 17.822], [6.655, 9.185, 19.523], [5.405, 0.651, 21.718], [10.403, 2.377, 18.394], [5.14, 9.176, 17.875], [4.089, 9.648, 14.97], [8.613, 1.204, 16.3], [6.327, 7.278, 15.805], [9.066, 8.384, 15.737], [6.502, 7.554, 17.627], [0.378, 5.125, 15.853], [8.972, 0.758, 18.08], [1.105, 7.689, 17.914], [8.304, 4.513, 14.831], [9.055, 10.083, 15.857], [9.579, 5.973, 14.464], [0.874, 3.432, 15.974], [4.491, 0.686, 14.249], [5.423, 8.774, 15.704], [7.091, 2.06, 16.148], [6.741, 3.933, 15.549], [10.007, 2.327, 16.312], [7.858, 7.32, 15.052], [4.048, 4.134, 17.914], [2.483, 1.013, 16.512]]}, "structure_after_r2SCAN": {"cell_angstrom": [10.5, 10.5, 29.0], "elements": "O O O O O Si Si O Si Si Si O Si Si O O O Si O Si Si O O Si Si Si O O O O O Si O O O O O O O O Si O O O Si O O O O O O O O Si O O O Si Si O Si Si Si O Si O Si O O O O O Hf O O O Hf O Hf O O O O O O O Hf O O O Hf Hf O O O O Hf O O O O O O Hf Hf O Hf O Hf O O Hf O O Hf Hf O O Hf O Hf O Hf O Hf O Hf O O Hf O Hf O O Hf O O O O O O O Hf Hf Al Al Al Al O O O O O O Sc Al O O O Sc O O O Al", "tags": "10101100000011110010110100110001001100111010000101011100101101001011011021122222121211221221222121211111111222211122211221121112221212122121121111111111111111111111", "positions_angstrom": [[10.0, 7.446, 10.883], [6.463, 9.793, 5.451], [8.424, 6.068, 12.417], [7.145, 3.904, 5.832], [5.802, 5.347, 12.627], [9.359, 0.784, 9.228], [5.062, 9.721, 6.289], [4.737, 3.018, 6.375], [2.286, 0.317, 6.368], [1.471, 7.931, 7.637], [6.609, 5.971, 8.724], [3.157, 4.156, 8.105], [2.203, 5.544, 11.977], [9.771, 5.952, 11.44], [1.295, 8.153, 9.211], [3.234, 4.484, 12.688], [5.326, 6.929, 8.35], [5.747, 4.28, 6.566], [2.721, 6.982, 12.341], [3.699, 2.698, 7.565], [0.416, 8.73, 10.424], [4.861, 3.682, 10.784], [3.79, 0.089, 5.732], [4.8, 4.103, 12.35], [8.681, 3.822, 6.4], [6.807, 9.943, 8.718], [9.974, 9.991, 10.005], [4.158, 8.974, 11.559], [4.597, 8.189, 6.179], [6.177, 4.528, 8.117], [0.676, 4.201, 8.744], [4.015, 2.368, 10.296], [8.748, 3.639, 8.019], [8.982, 10.395, 5.512], [0.57, 5.432, 12.317], [6.825, 6.037, 10.314], [1.889, 9.407, 7.08], [8.011, 6.479, 8.003], [9.757, 2.201, 9.94], [7.725, 0.719, 9.187], [2.142, 4.17, 9.357], [4.516, 2.015, 8.784], [5.341, 2.806, 13.204], [9.978, 0.842, 7.728], [9.97, 1.032, 6.112], [5.452, 10.163, 7.828], [8.366, 7.775, 5.689], [2.44, 2.794, 10.174], [2.732, 6.909, 7.385], [1.463, 9.171, 11.559], [0.962, 0.732, 5.504], [2.753, 9.022, 13.85], [4.116, 1.289, 11.477], [2.77, 8.593, 12.345], [9.45, 2.54, 5.753], [2.49, 1.681, 7.242], [6.472, 7.874, 12.245], [7.912, 9.303, 6.03], [5.761, 9.192, 11.585], [6.368, 9.214, 10.077], [9.066, 6.73, 6.744], [6.848, 6.348, 11.897], [4.341, 6.862, 7.04], [4.889, 5.607, 6.135], [4.972, 1.189, 12.891], [9.337, 5.275, 6.062], [9.74, 3.686, 9.284], [6.104, 0.066, 12.416], [0.046, 7.358, 7.074], [2.32, 5.409, 10.361], [9.348, 4.809, 10.385], [7.828, 9.237, 7.664], [8.883, 9.425, 22.17], [0.79, 9.456, 19.847], [5.014, 5.734, 16.156], [-0.504, 0.676, 21.89], [6.215, 7.675, 23.261], [5.063, 2.425, 23.7], [3.624, 2.424, 22.18], [2.255, 9.417, 23.642], [8.584, 9.363, 19.973], [-0.189, 5.926, 23.706], [1.496, 2.357, 15.627], [5.064, 5.929, 23.7], [5.924, 4.092, 17.957], [0.88, 5.784, 19.565], [6.216, 4.176, 23.266], [2.254, 5.92, 23.654], [0.802, 2.353, 19.93], [-0.503, 4.174, 21.893], [8.881, 2.426, 22.172], [1.96, 7.625, 19.534], [2.218, 0.674, 21.695], [4.744, 4.174, 21.884], [2.255, 2.416, 23.659], [3.322, 9.518, 19.765], [8.882, 5.926, 22.169], [3.44, 2.441, 20.12], [-0.188, 2.423, 23.71], [8.55, 7.845, 17.724], [6.085, 2.414, 19.856], [2.842, 10.086, 16.51], [8.682, 4.198, 18.233], [4.671, 2.46, 18.414], [-0.48, 5.821, 18.069], [5.406, 0.578, 18.185], [-0.618, 9.406, 18.396], [4.745, 7.672, 21.874], [3.626, 5.922, 22.179], [2.221, 7.662, 21.694], [7.502, 2.429, 23.638], [7.277, 7.614, 19.456], [0.669, 3.872, 17.922], [3.343, 5.874, 20.039], [0.964, 7.671, 23.279], [0.962, 4.17, 23.286], [7.471, 4.175, 21.681], [8.674, 6.069, 19.899], [4.611, 5.816, 18.27], [7.471, 0.68, 21.681], [6.212, 0.676, 23.263], [6.086, 5.926, 19.727], [1.961, 0.684, 19.627], [7.503, 9.426, 23.63], [2.036, 4.068, 19.556], [3.345, 7.507, 18.081], [6.958, 0.553, 19.651], [2.219, 4.163, 21.702], [-0.187, 9.423, 23.707], [3.628, 9.422, 22.172], [8.553, 2.461, 20.123], [0.964, 0.672, 23.281], [0.533, 0.604, 17.885], [-0.501, 7.676, 21.885], [7.239, 4.191, 19.593], [5.064, 9.425, 23.693], [7.503, 5.929, 23.633], [9.847, 7.662, 15.09], [7.474, 7.673, 21.678], [2.866, 1.556, 18.008], [6.022, 9.226, 19.66], [4.742, 0.676, 21.878], [9.77, 2.402, 18.549], [4.558, 9.218, 18.012], [3.718, 9.767, 15.038], [8.06, 1.213, 16.413], [5.778, 7.288, 15.976], [8.523, 8.406, 15.847], [5.91, 7.568, 17.793], [-0.245, 5.156, 16.041], [8.36, 0.78, 18.217], [0.507, 7.718, 18.07], [7.727, 4.529, 14.907], [8.507, 10.094, 16.0], [8.991, 5.997, 14.628], [0.288, 3.47, 16.142], [4.284, 0.695, 14.215], [4.942, 8.822, 15.876], [6.56, 2.061, 16.22], [6.219, 3.94, 15.748], [9.43, 2.357, 16.465], [7.31, 7.309, 15.215], [3.41, 4.167, 18.085], [1.875, 1.042, 16.657]]}, "run_times": ["melt and quench of 2 cells with the learned potential PET-MAD, 64 runs (164 atoms): 2,439 to 7,395 s each on 4 vCPUs (AMD EPYC, Intel Xeon).", "r²SCAN relaxation, 128 runs (164 atoms): 96 to 941 s each on 16 vCPUs (AMD EPYC, Intel Xeon).", "HSE06 single point, 4 runs (164 atoms): 360 to 808 s each on 16 vCPUs (AMD EPYC, Intel Xeon)."]}